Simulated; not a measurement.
{"formula": "RbWOBr4", "space_group": "C2/m", "property": "altermagnetism and spin splitting", "method": {"name": "r²SCAN+U+rVV10 (U = 3 eV on W)", "program": "dft", "known_error": "Its classing of a given order agreed with a second analysis for all 137 antiferromagnets in our tests, so it is as sure as the calculated order and structure."}, "notes": ["The values leave out spin–orbit coupling.", "The remaining notes are on the crystal's structure and ground state.", "The magnetic orders were compared without spin–orbit coupling, which is strong on W, and can change which is lowest.", "r²SCAN+U+rVV10 can choose the wrong magnetic order, or give one to a crystal that really has none.", "A U can give moments to a compound with one d electron that really has none, as it does the metal SrVO₃, and VO₂, whose ions really pair."], "caution": "The crystal's structure or ground state is in some doubt; see the notes after the results.", "structure": {"cell": {"a": 13.301, "b": 3.795, "c": 8.024, "beta": 108.61}, "sites": [["Rb", "2a", 0, 0, 0], ["W", "2d", 0, 0.5, 0.5], ["O", "2c", 0, 0, 0.5], ["Br", "4i", 0.3532, 0, 0.2039], ["Br", "4i", 0.3611, 0, 0.6536]], "relaxed_in": "r²SCAN+U+rVV10 (U = 3 eV on W)", "starting_structure": "a calculated one, made by putting other elements into a structure from the Materials Project or the Crystallography Open Database and relaxing it with the learned potential PET-OMat"}, "values": {"is_altermagnet": false, "largest_spin_moment_within_a_sphere_μB": 0.44}, "ground_state": {"method": "r²SCAN+U+rVV10", "program": "dft", "energy_above_hull_meV_per_atom": 15, "magnetic_order": "antiferromagnetic"}, "notes_on_the_results": {"notes": ["In the calculated order, spins are parallel out to 7.59 Å, and opposed in all of the W–W pairs at 8.02 Å and in none at 8.75 Å. The real crystal's pattern can be another.", "It isn't an altermagnet, since a translation takes one spin's atoms to the other's, which makes the two spins' bands the same at every k-point. None of the orders that were searched is one.", "The remaining notes are on the crystal's structure and ground state.", "The gap in r²SCAN+U+rVV10 may be too narrow, but a U on Mo or W can also open a gap in a crystal that is really a metal."]}}